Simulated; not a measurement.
{"formula": "Cs2O", "space_group": "R-3m", "property": "point defect", "of": {"defect": "Tm on Cs's site"}, "method": {"name": "HSE06 supercell at one k-point, with the atoms held where r²SCAN+rVV10 left them after a search in PBEsol, and corrected for its size, with the 4f electrons of Tm held in the core, as many as Tm³⁺ has", "program": "VASP 6.6.1, with our DFT code for the band gap and the permittivities, and pydefect 0.10.1 for the correction", "known_error": "This sort of defect wasn't checked systematically, but donors' levels deeper than 0.1 eV were 0.3 eV from measured ones on average, and anion vacancies' 0.5 eV; any level at which the 4f shell of Tm gains or loses an electron is missing, and so is any charge that needs one."}, "notes": ["Charges from +2 to 0 were calculated, in a supercell of 48 atoms whose images lie 11.5 Å apart. There, at one mean-value k-point, away from Γ, VASP relaxed twelve defect structures with PBEsol, and then, with r²SCAN+rVV10, the best at each charge that the defect held. A relaxation stops, often at its first step in the second functional, once it is predicted to gain under 4 meV more in the first or 8 meV in the second, and that gain is counted. One that runs out of steps may have up to 50 meV left. The size correction (after Kumagai and Oba) uses a static permittivity of 5.5 to 13.6 by axis.", "Only the nearest neighbours are listed, so longer bonds may be left out.", "The remaining notes are on the crystal's structure and ground state.", "The gap in r²SCAN+rVV10 is typically 20 to 30% too narrow, by our tests."], "caution": "Some of these results are doubtful; see the notes after them.", "values": {"host_band_gap_eV": 2.26, "stable_charges": [2, 1, 0], "further_charges_may_be_stable": true, "transition_levels": [{"charges": "+2/+1", "above_valence_band_eV": 0.93, "below_conduction_band_eV": 1.33}, {"charges": "+1/0", "above_valence_band_eV": 2.19, "below_conduction_band_eV": 0.07}]}, "structure": {"cell": {"a": 4.132, "c": 19.421}, "sites": [["Cs", "6c", 0, 0, 0.2553], ["O", "3a", 0, 0, 0]], "relaxed_in": "r²SCAN+rVV10", "starting_structure": "a measured one from the Crystallography Open Database"}, "ground_state": {"method": "r²SCAN+rVV10", "program": "our DFT code", "energy_above_hull_meV_per_atom": 0, "magnetic_order": "none"}, "notes_on_the_results": {"notes": ["VASP then ran HSE06 on three of the defect's structures and on the perfect cell, with the atoms held. Those are the states that were stable in r²SCAN or might become so, and the hybrid hasn't tested any other charge. The valence-band top is the perfect cell's highest level, moved by r²SCAN's step from its k-point to the true top, and the gap of 2.3 eV is HSE06's by our DFT code.", "As the Fermi level rises through the gap, the defect's charge goes from +2 to +1, then 0. (+2/+1) lies 0.93 eV above the valence-band top and 1.33 eV below the conduction-band bottom. (+1/0) lies 2.19 eV above the valence-band top and 0.07 eV below the conduction-band bottom. No negative state was found to be stable in the gap.", "Counting from the valence-band top, the study from r²SCAN+rVV10's energies, in the same gap, has (+2/+1) at 0.91 eV; (+1/0) at 2.21 eV.", "At a charge of +2, it has 3 O at 2.02 Å, where Cs had 3 O at 2.83 Å, and lies 0.4 Å off the site. At a charge of +1, with one unpaired electron and 64% of the atoms' spin on one Tm, it has 3 O at 2.06 Å, where Cs had 3 O at 2.83 Å, and lies 0.7 Å off the site. At a charge of 0, it has 3 O at 2.07 Å, where Cs had 3 O at 2.83 Å, and lies 0.7 Å off the site.", "The 4f electrons of Tm are held in the core, so any band edge, level or trapping that they would bring is left out. No run was made at a negative charge, since the search stops where PBEsol shows no level of the defect's own for more electrons, so such a state isn't ruled out."]}, "run_times": {"this_property": ["Our DFT code, r²SCAN single point, 2 runs (3 atoms): 4 s (108 k-points) and 6 s (500 k-points) on 4 vCPUs (AMD EPYC).", "Our DFT code, r²SCAN single point with band energies, 3 runs (3 atoms, 108 k-points): from 4 s (bands at 11 k-points) to 5 s (bands at 19 k-points) on 4 vCPUs (AMD EPYC), summing to 14 s.", "Our DFT code, HSE06 single point with band energies (3 atoms, 108 k-points, bands at 1 k-point): 6 s on 16 vCPUs (AMD EPYC).", "Our DFT code, r²SCAN single point with band energies (3 atoms, 196 k-points, bands at 4 k-points): 3 s on 4 vCPUs (AMD EPYC 9R45).", "Our DFT code, r²SCAN DFPT Γ-point phonons, permittivity and Born charges with their ground state (3 atoms, 196 k-points, further k-points of its own for the field's response): 29 s on 4 vCPUs (Intel Xeon Platinum 8488C).", "pydefect, finite-size charge corrections, 10 runs: 1 to 3 s each on 4 vCPUs, summing to 21 s.", "Its runs, timed or not, include those on the perfect crystal, and the semilocal search for the defect's structures."]}}